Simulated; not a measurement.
{"formula": "Sr2Cr2O5N", "space_group": "P4/mmm", "property": "orbital make-up of the electronic states", "method": {"name": "r²SCAN+U (U = 1 eV on Cr), with Löwdin's projections of the states", "program": "our DFT code", "known_error": "In our tests on eleven compounds of Cr to Ni, VASP's U, which acts on other orbitals than our DFT code's, gave the d states 1 to 9 points more of the valence edge, in one made the lowest empty state another band's, and moved the d states' centre up by up to 0.4 eV and the anion's p down by up to 0.6 in the five where those were compared, while another choice of orbitals often changes a share by 10 to 60% of itself."}, "notes": ["Our DFT code projects the states on free atoms' orbitals, made orthogonal by Löwdin's method, and our own script averages over energy, so counts and shares are approximate.", "A shell's centre is the mean energy of the middle 80% of its filled states, over all its element's atoms, and its marks are the means around their 10% and 90% points. Its count includes its share of the bonds, so a formally empty shell has one too.", "What a shell has below the lowest energy that is counted, as in the 2s bands of N, O and F, is left out, so its count can be short.", "Energies are from the Fermi level, and states are counted down to −12 eV. A shell may have gaps between its marks, so its centre is a mean and needn't be a level. Weight in a distant band can pull a mark far out, and the centre too.", "The U lowers the filled states of the shell that it acts on and raises the empty ones, so these figures depend on its size.", "Densities of states are of both spins, and are converged to about 5%, except beside narrow peaks and in dips. Those at the Fermi level are averaged over about 0.1 eV, so beside a steep edge they take in its tail.", "The rest of the states lies in shells that aren't named, such as most elements' outer s, or in no orbital, as between the atoms. Most metals' empty p shells aren't projected on, so their neighbours' counts and shares take in part of that weight.", "The empty d shell of Sr is projected on for the shares, and not for the counts.", "The d shell of Sr is wide enough to take in part of the neighbours' states, so its weight at the Fermi level can be too high.", "The remaining notes are on the crystal's structure and ground state.", "r²SCAN+U can choose the wrong magnetic order, or give one to a crystal that really has none."], "caution": "The crystal's structure or ground state is in some doubt; see the notes after the results.", "structure": {"cell": {"a": 3.872, "c": 7.47}, "sites": [["Sr", "1a", 0, 0, 0], ["Sr", "1b", 0, 0, 0.5], ["Cr", "2h", 0.5, 0.5, 0.2591], ["O", "1c", 0.5, 0.5, 0], ["O", "4i", 0, 0.5, 0.2525], ["N", "1d", 0.5, 0.5, 0.5]], "relaxed_in": "r²SCAN+U (U = 1 eV on Cr)", "starting_structure": "a calculated one from the Open Quantum Materials Database"}, "values": {"filled_shells": {"Cr 3d": {"electrons_per_atom": 4.1, "centre_eV": -3.46, "lower_mark_eV": -5.2, "upper_mark_eV": -0.4}, "O 2p": {"electrons_per_atom": 5.0, "centre_eV": -2.8, "lower_mark_eV": -5.1, "upper_mark_eV": -0.7}, "N 2p": {"electrons_per_atom": 3.8, "centre_eV": -3.49, "lower_mark_eV": -5.3, "upper_mark_eV": -1.0}}, "states_at_the_fermi_level_per_eV_per_atom": 0.3, "mean_states_per_eV_per_atom_in_ranges_from_the_fermi_level": {"−1.5 to 0 eV": 0.67, "−0.3 to 0 eV": 0.51, "0 to 0.3 eV": 0.26, "0 to 1.5 eV": 0.2}, "shares_at_the_fermi_level_percent": {"Cr 3d": 46, "O 2p": 46, "Sr 4d": 3, "N 2p": 1, "the rest": 3}, "states_at_the_fermi_level_per_eV_per_atom_of_its_element": {"Sr 4d": 0.046, "Cr 3d": 0.69, "O 2p": 0.27, "N 2p": 0.04}}, "ground_state": {"method": "r²SCAN+U", "program": "our DFT code", "energy_above_hull_meV_per_atom": 252, "magnetic_order": "antiferromagnetic", "kind_of_order_is_decided_in_this_method": false}, "notes_on_the_results": {"notes": ["Within 1.5 eV of the Fermi level the density of states, per eV and atom and averaged over about 0.1 eV, is highest (0.90) at the lower end of that range. Unaveraged, it is under 0.002, as in a gap or a very light band, from about +0.53 to +1.13 eV.", "The remaining notes are on the crystal's structure and ground state.", "The magnetic order is undecided, since the states that were compared may fill their orbitals differently.", "In its magnetic order, a distortion strains the crystal by up to 1.3%, which is averaged out in the structure that is given.", "The electrons with a U may settle in several states, and this is the lowest that a search found in this cell.", "The crystal comes out as a metal with its U, which suits insulators: a U favours moments, and an order of charges or orbitals that would open a gap can be missed."]}, "run_times": {"this_property": ["Our DFT code, r²SCAN+U single point with density of states, 2 runs (20 atoms, 225 k-points, 1,700-point k-mesh for the density of states, spin-polarised): 43 to 98 s each on 16 vCPUs.", "Of these, the runs added for the analysis of the shells (methods run: r²SCAN+U) used 26 vCPU-minutes.", "Of these, the runs added for the analysis of the Fermi level (methods run: r²SCAN+U) used 11 vCPU-minutes.", "A calculation may also rest on runs that weren't added for it."]}}